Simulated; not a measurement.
{"formula": "YCo4Al8", "space_group": "I4/mmm", "property": "electric field gradients and quadrupole couplings", "method": {"name": "r²SCAN", "program": "dft", "known_error": "In our tests on 74 crystals, none a known magnet or with a U, 83 quadrupole couplings lay typically 10% from the measured ones, but small ones can be far off, and in four salts with nearly degenerate d orbitals Fe's Mössbauer splittings were mostly 1.6 to 3 times too large."}, "notes": ["The gradients are for atoms at rest. Vzz is the tensor's principal value of largest size. A coupling is the size of eQVzz/h, for the isotope's tabulated quadrupole moment Q (Stone, IAEA, INDC(NDS)-0833, 2021). A site's number counts its element's sites in the structure's order.", "The gradients are those of the magnetic state, whose order, uneven filling of the orbitals or slight distortion can give a site a gradient or an asymmetry that the structure's symmetry forbids. Where it makes a site's atoms differ, the largest is given. An NQR line leaves out the hyperfine field of that order, which would split it.", "The remaining notes are on the crystal's structure and ground state.", "r²SCAN puts the magnetic metals Cr, Fe and Co too low in energy beside many of their compounds, so one that has been made can seem unstable, most of all where that element is among its competing phases.", "r²SCAN can give a metal moments that are too large, or that the real one lacks, and can choose the wrong order."], "caution": "Some of these results are doubtful; see the notes after them.", "values": {"sites": {"Y": {"Vzz_1e21_V_per_m2": null}, "Co": {"Vzz_1e21_V_per_m2": null}, "Al1": {"Vzz_1e21_V_per_m2": 1.93, "asymmetry": 0.72, "Vzz_axis": "along c", "isotope": "27Al", "quadrupole_coupling_size_MHz": 6.85, "highest_NQR_line_MHz": 1.9}, "Al2": {"Vzz_1e21_V_per_m2": 2.6, "asymmetry": 0.74, "Vzz_axis": "at right angles to c", "isotope": "27Al", "quadrupole_coupling_size_MHz": 9.22, "highest_NQR_line_MHz": 2.55}}}, "structure": {"cell": {"a": 8.576, "c": 4.983}, "sites": [["Y", "2a", 0, 0, 0], ["Co", "8f", 0.25, 0.25, 0.25], ["Al", "8i", 0.3433, 0, 0], ["Al", "8j", 0.2793, 0.5, 0]], "relaxed_in": "r²SCAN", "starting_structure": "a calculated one from the Alexandria database"}, "ground_state": {"method": "r²SCAN", "program": "dft", "energy_above_hull_meV_per_atom": 47, "magnetic_order": "ferromagnetic", "kind_of_order_is_decided_in_this_method": false}, "notes_on_the_results": {"notes": ["In 10²¹ V/m², Vzz comes out as +2.04 (asymmetry 0.00) at Y and −5.06 (asymmetry 0.84) at Co. That isn't given as a value, since it changes much with the k-points.", "At Al1, a coarser mesh of k-points changes the gradient by 11%.", "By Löwdin's projections, Al1's p orbital along the axis of Vzz holds 0.68 electrons, and the two across it 0.82 each on average; Al2's p orbital along the axis of Vzz holds 0.68 electrons, and the two across it 0.84 each on average. These counts move charge from anions to cations, so they compare only between sites with like neighbours, and to about 0.03 electron. In our tests an imbalance of under 0.2 electron followed the gradient poorly.", "Where the asymmetry is near 1, Vzz's sign and axis say little.", "The remaining notes are on the crystal's structure and ground state.", "The magnetic order is undecided, since the lowest states are too close to rank with confidence."]}, "run_times": {"this_property": ["r²SCAN single point with electric field gradients, 2 runs (13 atoms, spin-polarised): 23 s (500 k-points) and 33 s (1,215 k-points) on 16 vCPUs (AMD EPYC).", "r²SCAN single point (13 atoms, 648 k-points, spin-polarised): 25 s on 16 vCPUs (AMD EPYC).", "Together these used 22 vCPU-minutes."]}}